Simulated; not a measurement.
{"formula": "Ba3YPd2O9", "space_group": "P-3m1", "property": "magnetic ordering temperature, exchange couplings and magnons", "method": {"name": "r²SCAN linear response, with a classical Monte Carlo", "program": "The DFT code and UppASD 6.0.2", "known_error": "Our tests had too few crystals with such spins to give its error, but a weak ferromagnet's temperature can be over ten times too high."}, "notes": ["These values belong to the calculated collinear order, which may well not be the real one, and another order would have others.", "The spins are turned slightly, with all the electrons free to relax, and the energy is mapped on E = −Σ J e·e over pairs of unit vectors, so a positive J favours parallel spins.", "The response is on a k-mesh of 525 points, with 162 empty bands and a smearing of 0.1 eV.", "The Curie–Weiss temperature is much rougher than an ordering temperature, and can have the wrong sign where couplings compete.", "An element's sites are numbered as they come in the structure.", "The remaining notes are on the crystal's structure and ground state.", "Without a U, r²SCAN can turn an insulating oxide or halide with moments into a metal.", "r²SCAN can give a metal moments that are too large, or that the real one lacks, and can choose the wrong order."], "caution": "Some of these results are doubtful; see the notes after them.", "values": {"curie_temperature_K": null}, "structure": {"cell": {"a": 5.819, "c": 7.188}, "sites": [["Ba", "1a", 0, 0, 0], ["Ba", "2d", "1/3", "2/3", 0.3178], ["Y", "1b", 0, 0, 0.5], ["Pd", "2d", "1/3", "2/3", 0.8367], ["O", "3e", 0.5, 0, 0], ["O", "6i", 0.1758, 0.8242, 0.6797]], "relaxed_in": "r²SCAN", "starting_structure": "a calculated one from the Alexandria database"}, "ground_state": {"method": "r²SCAN", "program": "dft", "energy_above_hull_meV_per_atom": 58, "magnetic_order": "ferromagnetic", "kind_of_order_is_decided_in_this_method": false}, "notes_on_the_results": {"notes": ["None of the figures below is given as a value, since its spins lie on molecules or small clusters, whose atoms turn together, and the model takes each atom for a spin of its own.", "An oxide or a halide without a gap is often a false metal, whose couplings can be far from the real crystal's.", "In this calculation it is a metal. Its spins are Pd 0.25 and O1 0.16 μB, with what they induce around them.", "The chief couplings in meV, each with the first atom's number of such neighbours: Pd–O1 +6.84 (3 at 2.05 Å), −0.32 (6 at 4.60 Å), +0.52 (6 at 6.17 Å); O1–O1 −0.36 (4 at 2.91 Å), +1.66 (2 at 5.82 Å), +0.09 (4 at 5.82 Å); Pd–Pd +2.56 (3 at 4.10 Å), +0.59 (3 at 5.89 Å).", "All of one atom's couplings add up to: Pd +34.2, O1 +18.5 meV. The model fades them out between 7 and 14 Å, and each sum is of the faded ones, though the chief couplings are given whole.", "In the model this order is stable against every small turn, so no spiral, canting or other order lies lower.", "In a classical Monte Carlo (UppASD) it orders at 70 K, against 102 K in mean field. Moments this small change their size as they turn, which the model leaves out, so the temperatures may be wrong by a factor of two or more. The Curie–Weiss temperature is +102 K.", "Magnons, by UppASD's linear spin-wave theory without anisotropy: their band is 387 meV wide, and the stiffness D of ħω = Dq² is 578 meV Å², the geometric mean of three principal values that run from 440 to 660. That is an exchange stiffness A of 1.1 pJ/m. The higher magnons would be broadened by the electrons' spin flips. The model holds these small moments at a fixed size, so its magnons may be far off.", "The remaining notes are on the crystal's structure and ground state.", "Another structure of this formula, one built by analogy with a form of Ba₃YIr₂O₉, in space group P6_3/mmc, lies 57 meV per atom below the crystal.", "The Pd ions lie on a symmetry axis and, by a rough count from the net moment, may have their d level partly filled. Uniform strains that split it led to no clearly lower state, but no run started from a Jahn–Teller distortion that alternates from ion to ion. So r²SCAN could have missed a gap that needs such a distortion, or an order of the orbitals or charges.", "The ground state's Fermi level lies about 0.2 eV below a gap of about 0.6 eV, with 1 hole between them for every 15 atoms."]}, "run_times": {"this_property": ["r²SCAN single point (15 atoms, 100 k-points, spin-polarised, light settings): 32 s on 4 vCPUs (Intel Xeon).", "r²SCAN single point with exchange couplings (15 atoms, 525 k-points, spin-polarised): 53 min on 16 vCPUs (Intel Xeon).", "UppASD, classical Heisenberg Monte Carlo temperature scan with the model's ground state and spin waves (5 spins and 677 couplings per cell, supercells of some thousands of spins): 25 s on 16 vCPUs (AMD EPYC).", "Together these used 14 vCPU-hours."]}}